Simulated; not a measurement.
{"formula": "CAs2O5", "space_group": "P1", "property": "effective masses", "method": {"name": "r²SCAN+rVV10 without spin–orbit coupling or phonons, as the bare bands' conductivity masses, averaged over each edge's carriers at 300 K", "program": "The DFT code and BoltzTraP2 26.3.1", "known_error": "In our tests against HSE06 with spin–orbit coupling, r²SCAN's mean masses were 8% off for the electrons of 12 semiconductors and 13% off for the holes of nine, which were mostly too light."}, "notes": ["A carrier's mass is the harmonic mean over directions.", "The distance to the next band is the least at one k-point, among the states within 0.1 eV of the edge.", "Values are capped at 50 mₑ. A heavier mass is only rough, and the interpolation's noise can make it far too light.", "Coordinates of k are in the reciprocal axes of the conventional cell.", "The remaining notes are on the crystal's structure and ground state.", "The gap in r²SCAN+rVV10 is typically 20 to 30% too narrow, by our tests."], "caution": "Some of these results are doubtful; see the notes after them.", "structure": {"cell": {"a": 4.555, "b": 4.905, "c": 5.516, "alpha": 93.15, "beta": 98.22, "gamma": 112.85}, "sites": [["C", "1a", 0, 0, 0], ["As", "1a", 0.0917, 0.5848, 0.6876], ["As", "1a", 0.4907, 0.0716, 0.3781], ["O", "1a", 0.0308, 0.7403, 0.9819], ["O", "1a", 0.2173, 0.2023, 0.1733], ["O", "1a", 0.1822, 0.9291, 0.5587], ["O", "1a", 0.6793, 0.4418, 0.5317], ["O", "1a", 0.7879, 0.0506, 0.8745]], "relaxed_in": "r²SCAN+rVV10", "starting_structure": "a calculated one from the Alexandria database"}, "values": {"electron_mass_mₑ": 2.6, "electron_masses_by_direction_mₑ": {"at 22° from [110]": 1.8, "at 17° from [1−1−1]": 3.0, "at 19° from [01−1]": 4.4}, "electron_mass_within_layers_mₑ": 2.4, "electron_density_of_states_mass_mₑ": 5.7, "effective_density_of_conduction_states_at_300_K_per_cm3": 3.4e+20, "conduction_bottom_at": "near k = (−0.3, 0.42, 0.49)", "distance_to_the_next_conduction_band_eV": 0.2, "hole_mass_mₑ": 2.0, "hole_masses_by_direction_mₑ": {"at 9° from [1−10]": 0.78, "at 14° from [110]": 5.4, "at 3° from the normal to the ab plane": "over 50"}, "hole_mass_within_layers_mₑ": 7.6, "hole_density_of_states_mass_mₑ": 6.1, "effective_density_of_valence_states_at_300_K_per_cm3": 3.8e+20, "valence_top_at": "near k = (0.46, −0.52, 0.27)", "distance_to_the_next_valence_band_eV": 0.79}, "ground_state": {"method": "r²SCAN+rVV10", "program": "dft", "energy_above_hull_meV_per_atom": 57, "magnetic_order": "none"}, "notes_on_the_results": {"notes": ["Holes, whose edge lies at a point near k = (0.46, −0.52, 0.27): 0.78 mₑ at 9° from [1−10], 5.37 at 14° from [110] and 64 at 3° from the normal to the ab plane, with a harmonic mean of 2.03. Within the layers the mass runs from 4.04 mₑ at 5° from [110] to 60 at 5° from c, with a harmonic mean of 7.57, or 7.47 with the heavier counted as 50. Their density-of-states mass, with all bands and valleys, is 6.11 mₑ. At the edge's own wavevector, the next band lies 1.00 eV lower. Among the states within 0.1 eV of the edge, that vertical distance falls to about 0.79 eV.", "HSE06 puts the valence top at zone-boundary point k = (0.5, −0.5, 0), so the holes' masses may differ from these.", "The remaining notes are on the crystal's structure and ground state.", "The crystal's relaxation moved far from the starting structure."]}, "run_times": {"this_property": ["r²SCAN+rVV10 single point with band energies, 5 runs (8 atoms, 100 k-points): from 8 s (bands at 242 k-points) to 10 s (bands at 320 k-points) on 16 vCPUs (AMD EPYC), summing to 46 s.", "r²SCAN+rVV10 single point with band energies (8 atoms, 100 k-points, bands at 2 k-points): 8 s on 4 vCPUs (AMD EPYC).", "BoltzTraP2, band interpolation and Boltzmann transport (8 atoms, 3 bands, 768 irreducible k-points): 13 s on 4 vCPUs (Intel Xeon).", "Together these used 14 vCPU-minutes."]}}